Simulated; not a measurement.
{"series": "The residual resistivity of Mo (bcc) with Pt on sites of Mo", "what_changes": "their number", "about": "These values are gathered from the members' own records, and the series may have further members that aren't given here. A pair of members is compared in the methods that have both. The methods disagree on it if two put it in opposite orders, each by more than any stated margin, and it's otherwise too close to tell if one is within that margin. Signs are counted likewise. A percentage is null where the mean size is within the margin. Agreement between methods doesn't show that they're right.", "quantities": [{"quantity": "the residual resistivity, in µΩ·cm", "methods_and_checks": ["The Kubo–Greenwood formula on plane-wave DFT in VASP, with our own extrapolation from an added scattering rate η to none, in three random supercells of about 200 sites, with their atoms at rest after relaxations by a learned potential and then PBEsol. The cells' scatter leaves a value unsure by several per cent or more, in all the methods alike, so close members' order is unsure. We didn't calculate whether a crystal would hold so much disorder. We compared about 680 of our results with about 3 defects for each 100 sites, in PBEsol, with the dilute limit by another method and program, which they needn't match exactly. In hosts with ample carriers, about 530 defects with no spin gave a median of 0.99 times that limit, with four fifths between 0.78 and 1.22 times, and all between 0.3 and 2.5. Another 70 weak scatterers, whose limit is under 5 µΩ·cm, gave 0.8 to 2.3 times, and 34 that were run with spin 0.2 to 1.9. In semimetals and other hosts with few carriers, 46 gave 0.1 to 3.3 times. That leaves out the cases that we call unresolved and ten whose guests lay in another place, and no larger amount was compared. The functionals share these errors, so their spread is no bound on them. This method narrowly passed its lab check on crystals. r²SCAN (or PBEsol, for three with moments) was off by a factor of 1.32 on average, where our limit for passing is 1.35, against the measured residual resistivities of 21 crystals with 2 to 26% of vacancies or solutes. It gave 0.6 to 1.3 times the measured value, but 3.5 times for one nitride whose perfect crystal is unstable. It put in the right order all ten pairs that differ only in amount, and whose measured values differ by over 20%. None had interstitials or exchanged atoms, and none was of NiAl, TiN, Ru, Mo, Rh or Ir."], "members": [{"member": "3.0 for each 100 of all its sites", "r²SCAN": 19.3, "PBEsol": 19.3, "LDA": 19.3}, {"member": "12.0 for each 100 of all its sites", "r²SCAN": 55.7, "PBEsol": 55.0, "LDA": 54.3}], "agreement": {"margin": 2.0, "all methods": {"on_each_member's_sign": {"agree": 2, "disagree": 0}, "on_each_pair's_order": {"agree": 1, "disagree": 0}}, "PBEsol against r²SCAN": {"on_each_member's_sign": {"agree": 2, "disagree": 0}, "on_each_pair's_order": {"agree": 1, "disagree": 0}, "mean_difference": -0.35, "mean_absolute_difference_as_percent_of_the_mean_size": 0.9, "mean_absolute_difference_in_changes_between_members_as_percent_of_their_mean_size": 1.9}, "LDA against r²SCAN": {"on_each_member's_sign": {"agree": 2, "disagree": 0}, "on_each_pair's_order": {"agree": 1, "disagree": 0}, "mean_difference": -0.7, "mean_absolute_difference_as_percent_of_the_mean_size": 1.9, "mean_absolute_difference_in_changes_between_members_as_percent_of_their_mean_size": 3.8}}}]}